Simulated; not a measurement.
{"formula": "La6IrPt2Br3", "space_group": "C2/m", "property": "optical response and colour of a metal", "method": {"name": "r²SCAN+rVV10", "program": "dft", "known_error": "In our tests on 21 metals, its reflectance near 633 nm missed the measured one by 4 percentage points in the median, but by 19 to 28 in copper, TiN and AuAl₂, and in an earlier test by 38 in VN."}, "notes": ["The spectrum is that of independent particles, without local fields or spin–orbit coupling. The free electrons' damping isn't calculated, but taken as 0.1 eV. The transitions between bands are smeared by 0.1 eV, and their lifetimes, which would smooth peaks and dips, are left out.", "A reflectance is a flat surface's at normal incidence, and the colour is that of its mirror reflection in daylight. They and ε are means over polarisations. The film is free-standing and has that mean ε, and the sunlight is AM1.5G. The sphere is far smaller than the wavelength, and a value for a range is a mean over photon energy. The dip is the lowest clear local minimum from 390 to 750 nm, and its place is only rough.", "r²SCAN+rVV10 misplaces the f levels of La, so the transitions from or to them are unreliable.", "The lowest plasmon is taken as the first energy at which ε₁ rises through zero with an ε₂ under 2, or under 5 if that zero is sharp. The strongest peak of energy loss can lie far higher. Over 8 eV ε₁ often grazes zero, so the plasmon can be many eV wide, and another zero could have counted. Its energy hasn't been tested against measurement."], "structure": {"cell": {"a": 7.417, "b": 12.533, "c": 8.173, "beta": 108.1}, "sites": [["La", "4i", 0.2642, 0, 0.7997], ["La", "8j", 0.2254, 0.1628, 0.2005], ["Ir", "2a", 0, 0, 0], ["Pt", "4g", 0, 0.3333, 0], ["Br", "2d", 0, 0.5, 0.5], ["Br", "4h", 0, 0.1666, 0.5]], "relaxed_in": "r²SCAN+rVV10", "starting_structure": "a calculated one from the Alexandria database"}, "values": {"unscreened_plasma_energy_of_free_electrons_eV": 2.53, "least_unscreened_plasma_energy_over_polarisations_eV": 1.16, "polarisation_of_plasmon_and_onset": "in the direction in which the crystal conducts best", "lowest_plasmon_eV": 10.63, "interband_onset_eV": null, "reflectance_percent": {"450 nm": 26, "550 nm": 25, "633 nm": 34, "650 nm": 37}, "permittivity_at_633_nm": {"ε1": 0.55, "ε2": 6.5}, "dip_in_reflectance": {"wavelength_nm": 490, "reflectance_percent": 24}, "interband_ε2": {"0.5 eV": 23, "0.75 eV": 27, "1 eV": 14, "1.25 eV": 9.7, "1.5 eV": 12, "2 eV": 6.0, "3 eV": 5.9, "5 eV": 8.1}, "colour_CIELAB": {"L*": 58, "a*": 8, "b*": 1, "C*": 8}, "sunlight_absorbed_by_an_opaque_piece_percent": 59, "daylight_through_a_10_nm_film_percent": 58, "width_of_hyperbolic_range_eV": 0.1, "absorption_of_a_small_sphere_in_water_um2_per_um3": {"400 to 700 nm": 18, "700 to 1350 nm": 9.4}, "mean_interband_ε2_from_800_to_2500_nm": 17}, "ground_state": {"method": "r²SCAN+rVV10", "program": "dft", "energy_above_hull_meV_per_atom": 0, "magnetic_order": "none"}, "notes_on_the_results": {"notes": ["The free electrons' plasma energy is 2.53 eV (3.3 along a, 2.6 along b and 1.2 perpendicular to the ab plane). The plasmon is given for light polarised in the direction in which the crystal conducts best. That polarisation's ε₁ first rises through zero at 1.96 eV, but with an ε₂ of 5.7 that is too damped to count as a plasmon. The lowest zero that is sharp, or has little loss, is the plasmon at 10.63 eV.", "Up to 8 eV, the mean ε₂ of the transitions between bands has local peaks of 28 at 0.7 eV, 10 at 4.6 eV and 6.5 at 5.9 eV. For light polarised in the direction in which the crystal conducts best, the ε₂ of the transitions between bands is already over 1 at 0.3 eV, the lowest energy that is looked at, so no onset is given. A clear window, in which it stays under 1 just above the plasmon, is looked for only where the plasmon lies under 5 eV.", "At 633 nm, depending on the polarisation, the reflectance runs from 32 to 36%, a contrast of 4 points.", "Between 0.5 and 5 eV, a small sphere of it in water absorbs with its most prominent peak at 1.93 eV, where its cross-section for each volume is 24 μm² per μm³ and ε is −0.29 + 5.6i for the polarisation that absorbs most. By 5 eV that cross-section has risen further, to 59. The sphere's plasmon needs ε₁ near −3.5 and a small ε₂.", "From 0.36 eV to 0.46 eV the crystal is hyperbolic: ε₁ is negative for one polarisation and positive for another, and in both larger in size than ε₂. The loss matters least at 0.38 eV, where ε is −58 + 45i along a and 5.1 + 3.4i perpendicular to the ab plane. Its lower end is set by the positive ε₁, and just beyond it ε is 3.3 + 4.1i perpendicular to the ab plane. Its upper end is set by the negative ε₁, and just beyond it ε is −32 + 33i along a."]}, "run_times": {"this_property": ["r²SCAN+rVV10 single point with independent-particle optics (12 atoms, 180 k-points, 256 bands, k·p interpolation between the k-points): 3.4 min on 16 vCPUs (Intel Xeon)."]}}